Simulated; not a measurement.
{"formula": "Rh4PtGa5", "space_group": "P4/mmm", "property": "orbital make-up of the electronic states", "method": {"name": "r²SCAN, with Löwdin's projections of the states", "program": "our DFT code", "known_error": "In our tests on 61 crystals, our DFT code and VASP agreed within 0.05 eV on a centre and 1 point on a share nine times in ten, but another choice of orbitals often changes a share by 10 to 60% of itself, and typically moves a centre by 0.1 eV, or by 0.3 for an early metal's d and 0.7 for a metal's p."}, "notes": ["Our DFT code projects the states on free atoms' orbitals, made orthogonal by Löwdin's method, and our own script averages over energy, so counts and shares are approximate.", "A shell's centre is the mean energy of the middle 80% of its filled states, over all its element's atoms, and its marks are the means around their 10% and 90% points. Its count includes its share of the bonds, so a formally empty shell has one too.", "Energies are from the Fermi level, and states are counted down to −12 eV, or −17 for Ga 4s and Ga 4p. A shell may have gaps between its marks, so its centre is a mean and needn't be a level. Weight in a distant band can pull a mark far out, and the centre too.", "Densities of states are of both spins, and are converged to about 5%, except beside narrow peaks and in dips. Those at the Fermi level are averaged over about 0.1 eV, so beside a steep edge they take in its tail.", "The rest of the states lies in shells that aren't named, such as most elements' outer s, or in no orbital, as between the atoms. Most metals' empty p shells aren't projected on, so their neighbours' counts and shares take in part of that weight.", "These states are calculated without spin–orbit coupling, which would split Pt 5d."], "values": {"filled_shells": {"Rh 4d": {"electrons_per_atom": 8.4, "centre_eV": -3.13, "lower_mark_eV": -5.7, "upper_mark_eV": -1.5}, "Pt 5d": {"electrons_per_atom": 9.0, "centre_eV": -4.1, "lower_mark_eV": -6.5, "upper_mark_eV": -2.1}, "Ga 4s": {"electrons_per_atom": 1.0, "centre_eV": -8.19, "lower_mark_eV": -10.5, "upper_mark_eV": -4.1}, "Ga 4p": {"electrons_per_atom": 2.1, "centre_eV": -4.95, "lower_mark_eV": -9.0, "upper_mark_eV": -1.6}}, "states_at_the_fermi_level_per_eV_per_atom": 0.34, "mean_states_per_eV_per_atom_in_ranges_from_the_fermi_level": {"−1.5 to 0 eV": 0.32, "−0.3 to 0 eV": 0.28, "0 to 0.3 eV": 0.38, "0 to 1.5 eV": 0.42}, "shares_at_the_fermi_level_percent": {"Rh 4d": 51, "Ga 4p": 23, "Pt 5d": 12, "Ga 4s": 8, "the rest": 7}, "states_at_the_fermi_level_per_eV_per_atom_of_its_element": {"Rh 4d": 0.44, "Pt 5d": 0.4, "Ga 4s": 0.058, "Ga 4p": 0.16}}, "structure": {"cell": {"a": 2.936, "c": 16.027}, "sites": [["Rh", "2g", 0, 0, 0.2086], ["Rh", "2g", 0, 0, 0.4038], ["Pt", "1a", 0, 0, 0], ["Ga", "1d", 0.5, 0.5, 0.5], ["Ga", "2h", 0.5, 0.5, 0.1095], ["Ga", "2h", 0.5, 0.5, 0.3059]], "relaxed_in": "r²SCAN", "starting_structure": "a calculated one from the Alexandria database"}, "ground_state": {"method": "r²SCAN", "program": "our DFT code", "energy_above_hull_meV_per_atom": 50, "magnetic_order": "none"}, "notes_on_the_results": {"notes": ["Within 1.5 eV of the Fermi level the density of states, per eV and atom and averaged over about 0.1 eV, is highest (0.65) at the lower end of that range. Within 1.5 eV of the Fermi level it is lowest (0.21) at −0.35 eV."]}, "run_times": {"this_property": ["Our DFT code, r²SCAN single point with density of states (10 atoms, 432 k-points, 1,936-point k-mesh for the density of states): 18 s on 16 vCPUs (AMD EPYC)."]}}